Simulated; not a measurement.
{"property": "migration barrier, by several methods", "host": "HfO2", "host_structure": "polar orthorhombic", "defect": "interstitial K", "charge": 1, "unpaired_electrons": 0, "definition": "The highest point of the lowest path that was found on which the guest can travel without end in at least one direction, counted from the defect's lowest form (a form is a relaxed local minimum), at a fixed charge and spin. As for diffusion in equilibrium, the path needn't pass through that form, though a guest that starts there has to get out of it first. The guest may take a host atom's site while that atom stays beside it (within 3.3 Å for the lowest form, unless the path has a lower one, and about 4.7 Å on the way, or 0.3 Å more in the larger cell). It leaves out the energy to form the defect, and any trapping at others. That path is r²SCAN's, for travel along [1 0 0]. Only this charge was tried. It needn't be the stable one at a given Fermi level.", "in_every_method": "The structures are r²SCAN's, in fixed supercells on the host's r²SCAN lattice, and the other methods' values are at those. A method shares the doubts of those that it builds on. There is no zero-point, thermal or spin–orbit term, and the two functionals have no added dispersion term. The values are for supercells with no spin polarisation, and a state with opposite moments on two parts of the defect can be lower. A charged cell has a uniform background, and no correction, which would nearly cancel in a barrier.", "check_against_measurements": "The only measured barriers of interstitials in oxides were of H, Li and He in TiO₂, SnO₂ and In₂O₃. The methods agreed far better with each other than with those. The search can miss a lower form or path, which no later method would mend, and a measured barrier can include trapping or be along a harder direction.", "methods": [{"method": "r²SCAN", "program": "dft", "how": "Plane-wave PAW DFT, on the host's r²SCAN lattice, with the supercell fixed and all atoms free. Forms were relaxed from many starts and joined by climbing-image elastic bands, in r²SCAN at 420 eV, in 96 sites with one mean-value k-point. The search then went on from its low forms and hops in 288 sites with the Γ point. In all it took 185 relaxations and 126 bands in r²SCAN. r²SCAN's barrier is from single points on the deciding structures, at 520 eV with one mean-value k-point. Those runs were made earlier, and aren't among the times below.", "known_error": "It missed 5 measured barriers in oxides by 0.42 eV on average (at worst 1.16 too low).", "barrier_eV": 1.64}, {"method": "HSE06", "program": "dft", "how": "r²SCAN's value, plus the change from r²SCAN to HSE06 in self-consistent single points, in 96 sites at 520 eV with one mean-value k-point.", "known_error": "It missed 5 measured barriers in oxides by 0.44 eV on average (at worst 1.17 too low).", "barrier_eV": 1.61}, {"method": "RPA+ on r²SCAN's orbitals", "program": "dft", "how": "r²SCAN's value, plus the change from r²SCAN to exact exchange with random-phase correlation and a local short-range correction, evaluated once on r²SCAN's orbitals. That is for the whole cell of 96 sites at 500 eV, without the cores' correlation, at the one k-point (½, ½, 0).", "known_error": "It missed 5 measured barriers in oxides by 0.47 eV on average (at worst 1.16 too low). Another k-point moved its change by up to 0.24 eV in a test with a small gap, and by 0.03 or less in four others.", "barrier_eV": 1.66, "each_run_with_its_scf": ["88.0 minutes on 60 vCPUs, with 38 GiB", "56.4 minutes on 60 vCPUs, with 38 GiB"]}, {"method": "RPA+ on HSE06's orbitals", "program": "dft", "how": "HSE06's value, plus the change from HSE06 to exact exchange with random-phase correlation and a local short-range correction, evaluated once on HSE06's orbitals. That is for the whole cell of 96 sites at 500 eV, without the cores' correlation, at the one k-point (½, ½, 0).", "known_error": "It missed 5 measured barriers in oxides by 0.47 eV on average (at worst 1.16 too low). Other k-points moved its change by up to 0.05 eV in five hops in Si and Ge.", "barrier_eV": 1.67, "each_run_with_its_scf": ["39.9 minutes on 60 vCPUs, with 60 GiB", "86.2 minutes on 60 vCPUs, with 60 GiB"]}, {"method": "CCSD(T) embedded in RPA+", "program": "dft", "how": "The value in RPA+ on HSE06's orbitals, plus the change when coupled cluster with singles, doubles and perturbative triples replaces it for a region around the defect, in the same cell and at the same k-point. It keeps about 8 to 11 virtual natural orbitals for each occupied one, with an MP2 correction for more. The rest of the crystal stays in RPA+.", "known_error": "It missed 5 measured barriers in oxides by 0.46 eV on average (at worst 1.13 too low). A larger region or more virtual orbitals moved it by up to 0.03 eV in five simple closed-shell hops.", "why_null": "It wasn't run, since a region of whole shells, with all the nearest neighbours of the atoms that change, would have over about 48 occupied orbitals, the limit that was set for these machines' memory.", "barrier_eV": null}], "structures": {"about": "r²SCAN's places in the smaller cell, in Å, of the atoms near the change, at the minimum and then at the saddle, where like atoms are paired by nearness. The saddle needn't lie beside the minimum, so the arrows needn't show a single hop, and an atom's periodic image may be nearer to the guest than the place that is shown.", "unit_cell_ang": [[5.246, 0.0, 0.0], [0.0, 5.03, 0.0], [0.0, 0.0, 5.059]], "supercell_ang": [[10.493, 0.0, 0.0], [5.246, 10.061, 0.0], [5.246, 0.0, 10.118]], "atoms": ["K 0.00 0.00 0.00 → 0.67 1.07 -0.03", "O 1.26 1.17 -1.59 → 1.28 0.62 -2.16", "Hf 1.83 2.09 -3.42 → 1.83 2.03 -3.54", "Hf 2.36 -0.68 -0.98 → 2.25 -0.84 -1.01", "Hf -0.53 2.36 -1.15 → -0.93 2.53 -1.21", "O -0.11 1.31 1.97 → 0.19 1.15 2.13", "O 1.14 -1.95 0.21 → 0.75 -1.49 0.42", "O -1.40 0.57 -1.72 → -1.30 0.58 -1.52", "O 2.54 0.38 0.93 → 2.70 0.32 0.86", "Hf -0.82 -0.60 -3.40 → -0.62 -0.46 -3.26", "O 0.74 3.29 0.32 → 0.48 3.51 0.16", "O 0.60 -1.52 -2.11 → 0.56 -1.74 -2.10", "Hf -1.09 -0.50 2.17 → -0.86 -0.64 1.87", "O 2.59 0.29 -3.89 → 2.72 0.36 -4.18", "O 0.10 1.06 -4.20 → 0.07 1.09 -4.34", "O 0.63 3.57 -2.25 → 0.51 3.34 -2.34", "O -1.71 -1.91 0.50 → -1.88 -1.98 0.44", "O 3.99 0.36 -1.58 → 3.90 0.29 -1.59", "O -2.52 0.44 0.95 → -2.42 0.44 0.97", "O 3.22 3.04 -2.16 → 3.10 2.99 -2.13", "Hf 1.84 2.09 1.76 → 2.17 1.79 2.20", "Hf -0.43 -3.00 -0.80 → -0.55 -2.96 -0.84", "Hf -3.09 -0.58 -0.87 → -3.09 -0.56 -0.85", "O 0.52 -1.55 2.86 → 0.64 -1.55 3.01", "O 3.40 3.05 0.38 → 3.31 2.99 0.44"]}, "run_times": ["r²SCAN single point, in the DFT code, 2 runs (97 atoms): 15 to 16 s each on 16 vCPUs (AMD EPYC, Intel Xeon).", "HSE06 single point, in the DFT code, 2 runs (97 atoms): 72 s each on 16 vCPUs (AMD EPYC).", "RPA+ single point on r²SCAN's orbitals, in the DFT code, 2 runs (97 atoms): 3,385 to 5,279 s each on 60 vCPUs (AMD EPYC, Intel Xeon).", "RPA+ single point on HSE06's orbitals, in the DFT code, 2 runs (97 atoms): 2,392 to 5,171 s each on 60 vCPUs (AMD EPYC, Intel Xeon)."]}